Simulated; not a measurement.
{"formula": "YSc5Rh4", "space_group": "P4/mmm", "property": "plasma frequency and Fermi velocity", "method": {"name": "r²SCAN", "program": "Our DFT code and BoltzTraP2 26.3.1", "known_error": "In our tests on 28 metals, its plasma frequencies missed the measured ones by 13% in the median and were mostly too high, most of all in the magnets Fe and FeSn, at 1.7 and 2.6 times the measured."}, "notes": ["BoltzTraP2 interpolated the bands from 1764 irreducible k-points. The sums over the Fermi surface are at 300 K, without spin–orbit coupling. The plasma frequency is Drude's, unscreened. All electrons are taken to have one mean free path λ, which isn't calculated. Correlations that make electrons heavier are left out."], "values": {"plasma_frequency_eV": 3.11, "rms_fermi_velocity_1e5_m_per_s": 3.14, "resistivity_times_mean_free_path_1e-16_ohm_m2": 17.7, "lowest_plasma_frequency_eV": 2.95, "highest_plasma_frequency_eV": 3.18, "resistivity_times_mean_free_path_along_best_axis_1e-16_ohm_m2": 17.5, "resistivity_times_mean_free_path_along_worst_axis_1e-16_ohm_m2": 17.7}, "structure": {"cell": {"a": 3.204, "c": 18.523}, "sites": [["Y", "1a", 0, 0, 0], ["Sc", "1d", 0.5, 0.5, 0.5], ["Sc", "2h", 0.5, 0.5, 0.1514], ["Sc", "2h", 0.5, 0.5, 0.3254], ["Rh", "2g", 0, 0, 0.2357], ["Rh", "2g", 0, 0, 0.4124]], "relaxed_in": "r²SCAN", "starting_structure": "a calculated one from the Alexandria database"}, "ground_state": {"method": "r²SCAN", "program": "our DFT code", "energy_above_hull_meV_per_atom": 43, "magnetic_order": "none"}, "repeats": [{"of": "a sum over the Fermi surface", "report": ["Fermi surface at 300 K, on the structure that our DFT code relaxed, by BoltzTraP2 on VASP's bands in r²SCAN without spin–orbit coupling.", "The plasma frequency is 3.38 eV in the ab plane and 3.02 along c, with a root mean square of 3.26. The root-mean-square velocity is 3.28 × 10⁵ m/s. On its own k-mesh and at 300 K, this sum has 0.72 states per eV and atom at the Fermi level.", "With one mean free path for all electrons, the resistivity times that path is 16.7 × 10⁻¹⁶ Ω m² in the ab plane and 17.2 along c, with a harmonic mean of 16.9.", "Each run chooses its own uniform k-mesh, which here has 179,200 points, so part of any difference from another run may be the mesh's."], "run_times": {"this_calculation": ["BoltzTraP2, band interpolation and Boltzmann transport, 5 runs (10 atoms, 10 bands): from 3 s (132 irreducible k-points) to 20 s (1,764 irreducible k-points) on 4 vCPUs (AMD EPYC), summing to 45 s.", "BoltzTraP2, band interpolation and Boltzmann transport, 2 runs (10 atoms, 10 bands): 2.0 min (4,746 irreducible k-points) and 17 min (12,628 irreducible k-points) on 32 vCPUs (Intel Xeon)."]}}], "notes_on_the_results": {"notes": ["The plasma frequency is 3.18 eV in the ab plane and 2.95 along c, with a root mean square of 3.11. On their own k-mesh, these sums have 0.71 states per eV and atom at the Fermi level.", "The resistivity times λ is 17.7 × 10⁻¹⁶ Ω m² in the ab plane and 17.5 along c, with a harmonic mean of 17.7."]}, "run_times": {"this_property": ["Our DFT code, r²SCAN single point with band energies (10 atoms, 288 k-points, bands at 57 k-points): 26 s on 4 vCPUs (Intel Xeon).", "Our DFT code, r²SCAN single point with band energies, 9 runs (10 atoms, 288 k-points): from 9 s (bands at 132 k-points) to 28 s (bands at 882 k-points) on 16 vCPUs (AMD EPYC), summing to 2.6 min.", "BoltzTraP2, band interpolation and Boltzmann transport, 5 runs (10 atoms, 10 bands): from 6 s (57 irreducible k-points) to 31 s (1,764 irreducible k-points) on 4 vCPUs (AMD EPYC), summing to 58 s.", "Together these used 47 vCPU-minutes."]}}